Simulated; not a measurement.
{"formula": "YCr3O9", "space_group": "P1", "property": "magnetic ground state among collinear orders", "method": {"name": "r²SCAN+U (U = 1 eV on Cr)", "program": "dft", "known_error": "On oxides and halides with a U in our tests, it told rightly whether a magnet has a net moment or is an antiferromagnet in 158 of 184, missed measured ordered moments by 0.3 μB on average, and gave an order to 10 of 11 that really have none. Its competing phases and elements may have used any of our builds. Put on one zero, their energies agreed within 0.13 meV per atom in nine of ten, but about one magnetic run in fifty ended in another state."}, "notes": ["The moments are spins alone, and a site's is that within a sphere whose radius is about 0.4 of its atom's shortest bond.", "A label such as Cr2 counts that element's sites, in the structure's order.", "In our tests on oxides, the gap in r²SCAN with a U missed measured ones by 0.5 eV on average, and was about as often too wide as too narrow."], "caution": "Some of these results are doubtful; see the notes after them.", "values": {"magnetic_order": "ferrimagnetic", "kind_of_order_is_decided_in_this_method": true, "net_moment_μB_per_formula_unit": 0.0, "site_moments_μB": {"Cr2": 2.35, "Cr3": -2.33, "Cr5": -0.03, "Cr7": 0.03, "Cr8": 2.33, "Cr9": -2.33, "Cr10": 0.04, "Cr12": 0.03}, "list_of_orders": [{"order": "spins opposed in all of the Cr2–Cr3 pairs at 4.01 Å, all of the Cr8–Cr9 pairs at 4.01 Å, all of the Cr2–Cr2 pairs at 5.50 Å, none of the Cr2–Cr8 pairs at 8.22 Å and none of the Cr3–Cr9 pairs at 8.22 Å", "energy_meV_per_magnetic_atom": -40}, {"order": "spins opposed in all of the Cr2–Cr3 pairs at 4.01 Å, all of the Cr8–Cr9 pairs at 4.01 Å, all of the Cr2–Cr2 pairs at 5.50 Å, all of the Cr2–Cr8 pairs at 8.22 Å and all of the Cr3–Cr9 pairs at 8.22 Å", "energy_meV_per_magnetic_atom": -40}, {"order": "spins opposed in all of the Cr2–Cr3 pairs at 4.01 Å, all of the Cr8–Cr9 pairs at 4.01 Å, all of the Cr2–Cr2 pairs at 5.50 Å, all of the Cr2–Cr8 pairs at 8.22 Å and none of the Cr3–Cr9 pairs at 8.22 Å", "energy_meV_per_magnetic_atom": -40}, {"order": "the ground state's order (spins opposed in all of the Cr2–Cr3 pairs at 4.01 Å, all of the Cr8–Cr9 pairs at 4.01 Å, none of the Cr2–Cr2 pairs at 5.50 Å, none of the Cr2–Cr8 pairs at 8.22 Å and none of the Cr3–Cr9 pairs at 8.22 Å)", "energy_meV_per_magnetic_atom": -40}, {"order": "parallel spins", "energy_meV_per_magnetic_atom": 0}]}, "structure": {"cell": {"a": 5.502, "b": 7.977, "c": 15.593, "alpha": 90.09, "beta": 90.06, "gamma": 89.85}, "sites": [["Y", "1a", 0, 0, 0], ["Y", "1a", 0.0682, 0.5141, 0.7037], ["Y", "1a", 0.5006, 0.5178, 0.2033], ["Y", "1a", 0.5687, 0.0171, 0.4993], ["Cr", "1a", 0.0203, 0.8271, 0.2276], ["Cr", "1a", 0.0336, 0.7595, 0.8508], ["Cr", "1a", 0.0352, 0.2589, 0.8522], ["Cr", "1a", 0.048, 0.3295, 0.4758], ["Cr", "1a", 0.0396, 0.2947, 0.1997], ["Cr", "1a", 0.5322, 0.2946, 0.7033], ["Cr", "1a", 0.5223, 0.6905, 0.9773], ["Cr", "1a", 0.5304, 0.7568, 0.3538], ["Cr", "1a", 0.5397, 0.2572, 0.3495], ["Cr", "1a", 0.5445, 0.8296, 0.7249], ["Cr", "1a", 0.538, 0.2251, 1.0013], ["Cr", "1a", 1.0311, 0.7974, 0.5028], ["O", "1a", 0.0327, 0.1745, 0.116], ["O", "1a", 0.045, 0.6797, 0.5867], ["O", "1a", 0.0401, 0.3461, 0.5795], ["O", "1a", 0.0624, 0.5064, 0.4331], ["O", "1a", 0.0544, 0.5082, 0.8454], ["O", "1a", 0.0776, 0.4837, 0.1628], ["O", "1a", 0.2827, 0.7411, 0.7602], ["O", "1a", 0.2735, 0.2659, 0.7572], ["O", "1a", 0.2938, 0.8005, 0.4495], ["O", "1a", 0.2688, 0.7963, 0.9461], ["O", "1a", 0.2744, 0.2196, 0.9478], ["O", "1a", 0.3024, 0.2237, 0.4443], ["O", "1a", 0.2835, 0.7385, 0.263], ["O", "1a", 0.2937, 0.2678, 0.256], ["O", "1a", 0.4925, 0.4843, 0.6673], ["O", "1a", 0.5067, 0.5122, 0.9356], ["O", "1a", 0.5165, 0.505, 0.3454], ["O", "1a", 0.53, 0.6792, 0.081], ["O", "1a", 0.5288, 0.3436, 0.0856], ["O", "1a", 0.5355, 0.8466, 0.6213], ["O", "1a", 0.5468, 0.1804, 0.6179], ["O", "1a", 0.5538, 0.0052, 0.3575], ["O", "1a", 0.5613, 0.0065, 0.7681], ["O", "1a", 0.5769, 0.0361, 0.0385], ["O", "1a", 0.775, 0.7678, 0.4478], ["O", "1a", 0.7861, 0.2399, 0.4403], ["O", "1a", 0.7979, 0.7225, 0.7557], ["O", "1a", 0.7674, 0.7216, 0.2596], ["O", "1a", 0.7958, 0.2985, 0.7566], ["O", "1a", 0.7757, 0.2987, 0.2526], ["O", "1a", 0.7838, 0.7784, 0.9415], ["O", "1a", 0.7946, 0.2508, 0.9461], ["O", "1a", 0.991, 0.9868, 0.5393], ["O", "1a", 1.0147, 0.0107, 0.8579], ["O", "1a", 1.0057, 0.0052, 0.2693], ["O", "1a", 1.0257, 0.8393, 0.124]], "relaxed_in": "r²SCAN+U (U = 1 eV on Cr)", "starting_structure": "a calculated one from the Materials Project"}, "ground_state": {"method": "r²SCAN+U", "program": "dft", "energy_above_hull_meV_per_atom": 114}, "notes_on_the_results": {"notes": ["By their coarse meshes of k-points, the list's energies can be several meV off.", "Its opposed Cr moments are equal, as in an antiferromagnet, and it counts as ferrimagnetic only because no symmetry relates their sites. Spins are opposed in all of the Cr2–Cr3 pairs at 3.99 Å and in all of the Cr8–Cr9 pairs at 3.99 Å. The pairs that O bridges at over 140° are Cr–O–Cr at 3.99 Å (172°), all opposed.", "This is the lowest state found from 44 collinear starts. The list's distances and energies, per magnetic atom, are from rougher runs with fewer k-points, on the structure relaxed from parallel spins. With the two compared states relaxed and with the full k-points, this state lies 44 meV per magnetic atom below parallel spins. The list leaves out further states, from −40 up. The atoms that count as magnetic here are 1/3 of the Cr."]}}